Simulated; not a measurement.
{"formula": "Mg3TeSe2", "space_group": "Cc", "property": "point defect", "of": {"defect": "Al on Mg's site", "site": ["Mg", "4a", 0.031, 0.4057, 0.0222]}, "method": {"name": "HSE06 supercell at one k-point, with the atoms held where r²SCAN+rVV10 left them after a search in PBEsol, and corrected for its size", "program": "VASP 6.6.1, with our DFT code for the band gap and the permittivities, and pydefect 0.10.1 for the correction", "known_error": "Twenty donors' levels were 0.13 eV from measured ones on average, but the eight deeper than 0.1 eV were 0.3 off and the worst 1.2."}, "notes": ["Only the nearest neighbours are listed, so longer bonds may be left out.", "The remaining notes are on the crystal's structure and ground state.", "The gap in r²SCAN+rVV10 is typically 20 to 30% too narrow, by our tests.", "With spin–orbit coupling a gap in r²SCAN+rVV10 is usually too narrow, so it needn't be nearer the real one than the gap without."], "caution": "Some of these results are doubtful; see the notes after them.", "structure": {"cell": {"a": 7.461, "b": 12.939, "c": 7.452, "beta": 109.3}, "sites": [["Mg", "4a", 0, 0.0824, 0], ["Mg", "4a", 0.0262, 0.239, 0.5018], ["Mg", "4a", 0.031, 0.4057, 0.0222], ["Te", "4a", 0.3934, 0.086, 0.1308], ["Se", "4a", 0.3928, 0.2544, 0.6339], ["Se", "4a", 0.3947, 0.4175, 0.1332]], "relaxed_in": "r²SCAN+rVV10", "starting_structure": "a calculated one from the Alexandria database"}, "values": {"host_band_gap_eV": 3.24, "stable_charges": null, "transition_levels": [{"charges": "+1/-1", "above_valence_band_eV": null, "below_conduction_band_eV": null}]}, "ground_state": {"method": "r²SCAN+rVV10", "program": "our DFT code", "energy_above_hull_meV_per_atom": 27, "magnetic_order": "none"}, "notes_on_the_results": {"notes": ["Charges from +1 to −1 were calculated, in a supercell of 48 atoms whose images lie 11.4 Å apart. There, at one mean-value k-point, away from Γ, VASP relaxed twelve defect structures with PBEsol, and then, with r²SCAN+rVV10, the best at each charge that the defect held. A relaxation stops, often at its first step in the second functional, once it is predicted to gain under 4 meV more in the first or 8 meV in the second, and that gain is counted. One that runs out of steps may have up to 50 meV left. The size correction (after Kumagai and Oba) uses a static permittivity of 6.9 to 7.0 by axis. Of three sites it is on the one that is lowest at a charge of +1, by 0.11 and 0.13 eV in PBEsol. Its other charges were started only there, and on another site its levels may differ.", "VASP then ran HSE06 on four of the defect's structures and on the perfect cell, with the atoms held. Those are the states that were stable in r²SCAN or might become so, and the hybrid hasn't tested any other charge. The valence-band top is the perfect cell's highest level, moved by r²SCAN's step from its k-point to the true top, and the gap of 3.2 eV is HSE06's by our DFT code. These values leave out spin–orbit coupling, which narrows the ground state's gap by 0.13 eV.", "As the Fermi level rises through the gap, the defect's charge seems to go from +1 to −1. (+1/−1) isn't settled: at a charge of 0, the study in r²SCAN, with self-interaction taken out, traps its electron, and the hybrid binds it less than that study does, and by under 0.6 eV if at all, on a structure from that study. Whatever that state's energy, the charges +1 and −1 cross 3.06 eV above the valence-band top and 0.18 eV below the conduction-band bottom, so the donor level is at least that deep. The charge of −1 may not be stable at all, since the state at a charge of 0 may lie lower.", "Counting from the valence-band top, the study from r²SCAN+rVV10's energies, in the same gap, has (+1/0) at 2.78 eV. That study's energy at a charge of 0 isn't plain r²SCAN's, whose self-interaction tends to spread a carrier. The trapped electron's energy is taken from its orbital, as calculated in the same structure without that carrier. Not all of that study's levels are settled.", "At a charge of +1, it has 2 Se at 2.43 Å and 2 Te at 2.62 to 2.64 Å, where Mg had 2 Se at 2.57 Å and 2 Te at 2.77 Å. At a charge of −1, it has 2 Se at 2.55 to 2.58 Å, 1 Te at 2.75 Å and 2 Mg at 2.82 to 2.99 Å, where Mg had 2 Se at 2.57 Å and 2 Te at 2.77 Å (of which 1 Te is now 3.86 Å away), and lies 1.3 Å off the site.", "With self-interaction taken out, the study in r²SCAN traps an electron 0.46 eV from the conduction-band bottom, at a charge of 0. Methods can differ by half an eV or more on such a carrier, even on one structure.", "These further numbers aren't settled. A state at a charge of 0 isn't counted, since a carrier is bound less than in r²SCAN with its self-interaction taken out. If it is counted, then by HSE06's own states, at +1, 0 and −1, the metastable (+1/0) lies 0.04 eV below the conduction-band bottom.", "No starting structure put a second electron into the first one's distortion, so a state with two may lie lower than any here, which would deepen its level or add one.", "HSE06 often makes so wide a gap too narrow, by a few tenths of an eV or, in the widest, by over 2 eV, so levels may lie further from one edge or both than is given, and one just inside the true gap may be missed."]}, "run_times": {"this_property": ["Our DFT code, r²SCAN single point, 2 runs (12 atoms): 14 s (3×3×3 k-mesh) and 37 s (5×5×5 k-mesh) on 4 vCPUs (AMD EPYC).", "Our DFT code, r²SCAN single point with band energies (12 atoms, 3×3×3 k-mesh, bands at 77 k-points): 17 s on 16 vCPUs (AMD EPYC).", "Our DFT code, r²SCAN single point with band energies, 2 runs (12 atoms): 19 s (3×3×3 k-mesh, bands at 10 k-points) and 27 s (4×4×4 k-mesh, bands at 4 k-points) on 4 vCPUs (AMD EPYC).", "Our DFT code, HSE06 single point with band energies (12 atoms, 3×3×3 k-mesh, bands at 2 k-points): 2.1 min on 16 vCPUs (AMD EPYC).", "Our DFT code, r²SCAN DFPT Γ-point phonons, permittivity and Born charges with their ground state (12 atoms, 3×3×3 k-mesh, further k-points of its own for the field's response): 74 s on 16 vCPUs (AMD EPYC).", "pydefect, finite-size charge corrections, 18 runs: 2 to 4 s each on 4 vCPUs (AMD EPYC), summing to 46 s.", "Its runs, timed or not, include those on the perfect crystal, and the semilocal search for the defect's structures."]}}